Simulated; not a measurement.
{"formula": "Zr3NiIr2GaAl2", "space_group": "Amm2", "property": "Bader charges", "method": {"name": "r²SCAN, with Bader's analysis of the density", "program": "our DFT code", "known_error": "In our tests on over 100 crystals, our DFT code's and VASP's mean charges of an element differed by 0.01 e in the median, and by about 0.3 e at most, in perchlorates, where our DFT code's match a calculation with all the electrons."}, "notes": ["A Bader charge is not an oxidation state: in a salt it's usually smaller, and in an alloy it also counts how the atoms share the space.", "Our own script averages the atoms' charges, and gives any maximum of the density on a bond between two like atoms of a non-metal or metalloid to those atoms.", "Electrons between the atoms, as in an electride, count as an atom's unless the density has a maximum there.", "The values leave out spin–orbit coupling."], "values": {"mean_charges_e": {"Zr": 1.67, "Ni": -2.29, "Ir": -2.66, "Ga": -0.18, "Al": 1.4}, "mean_basin_volumes_Å3": {"Zr": 13.4, "Ni": 21.7, "Ir": 27.2, "Ga": 16.2, "Al": 9.2}}, "structure": {"cell": {"a": 3.458, "b": 12.253, "c": 7.122}, "sites": [["Zr", "2a", 0, 0, 0], ["Zr", "4d", 0, 0.2002, 0.3921], ["Ni", "2a", 0, 0, 0.5944], ["Ir", "4e", 0.5, 0.1685, 0.0907], ["Ga", "2b", 0.5, 0, 0.3445], ["Al", "4e", 0.5, 0.1231, 0.7193]], "relaxed_in": "r²SCAN", "starting_structure": "a calculated one from the Open Quantum Materials Database"}, "ground_state": {"method": "r²SCAN", "program": "our DFT code", "energy_above_hull_meV_per_atom": 19, "magnetic_order": "none"}, "run_times": {"this_property": ["Our DFT code, r²SCAN single point with Bader charges (9 atoms, 576 k-points): 63 s on 4 vCPUs (AMD EPYC)."]}}